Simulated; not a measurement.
{"series": "Crystals in Pnma with 4 Rh, 4 Si and 4 X in the primitive cell: Hall coefficients", "what_changes": "the element X, and at times its site or the structure's type", "about": "These values are gathered from the members' own records, and the series may have further members that aren't given here. A pair of members is compared in the methods that have both. The methods disagree on it if two put it in opposite orders, each by more than any stated margin, and it's otherwise too close to tell if one is within that margin. Signs are counted likewise. A percentage is null where the mean size is within the margin. Agreement between methods doesn't show that they're right.", "quantities": [{"quantity": "the mean weak-field Hall coefficient at 295 K, for equal mean free paths, in 1e-10 m³/C", "methods_and_checks": ["Plane-wave PAW DFT, on perfect crystals at zero pressure, some of which may really be disordered, or stable only at another pressure or temperature. The main method is r²SCAN. Every method takes the main one's 0 K lattice. The transport is semiclassical, and the scattering isn't calculated: all states are assumed to have equal paths. The mean is a third of the Hall tensor's trace, and is negative for electrons. Our Hall coefficients missed their lab check, which was fixed beforehand for equal paths. In 15 nonmagnetic compounds at room temperature, two of them silicides and none an aluminide, the main method's differed from the measured ones by a median 59%, with one sign wrong, and 5 of 14 elements' signs were wrong too. For equal times the compounds' differed by 57%, with no sign wrong. With the phonons' own scattering they differed by 39%, with no sign wrong, in the 14 that gave a value. Most of the measurements are of films or were read off figures, and three doubtful ones were left out. Other studies of three of our worst misses, which we looked for only afterwards, differ from those used by up to tenfold and lie nearer to ours, so these figures may overstate our errors up to twofold."], "members": [{"member": "ScRhSi (Pnma)", "note": "The mean Hall coefficient's sign depends on the scattering: r²SCAN's for equal paths is the opposite of that for equal times, and so may be wrong. In r²SCAN its bands' parts of the mean Hall coefficient for equal paths nearly cancel, so unequal scattering could change even its sign.", "r²SCAN": -0.672, "PBEsol": -0.469, "LAK": -0.859, "HSE06": -2.89, "r²SCAN with spin–orbit coupling": -0.634}, {"member": "TiRhSi (Pnma)", "note": "In HSE06 the program warned of a possible lower state, with a gap or unpaired spins, though true metals can get that warning too. None was searched for. For a field along at least one axis, the Hall coefficient's sign depends on the scattering. In r²SCAN its bands' parts of the mean Hall coefficient for equal paths nearly cancel, so unequal scattering could change even its sign.", "r²SCAN": 0.724, "PBEsol": 0.819, "LAK": 0.741, "HSE06": 0.531, "r²SCAN with spin–orbit coupling": 0.692}, {"member": "YRhSi (Pnma)", "note": "In HSE06 the program warned of a possible lower state, with a gap or unpaired spins, though true metals can get that warning too. None was searched for. In r²SCAN its bands' parts of the mean Hall coefficient for equal paths nearly cancel, so unequal scattering could change even its sign.", "r²SCAN": 0.274, "PBEsol": 0.471, "LAK": 0.29, "HSE06": -0.086, "r²SCAN with spin–orbit coupling": 0.382}, {"member": "NbRhSi (Pnma)", "note": "The mean Hall coefficient's sign depends on the scattering: r²SCAN's for equal paths is the opposite of that for equal times, and so may be wrong. In r²SCAN its bands' parts of the mean Hall coefficient for equal paths nearly cancel, so unequal scattering could change even its sign.", "r²SCAN": 3.48, "PBEsol": 4.06, "LAK": 2.63, "HSE06": 2.77, "r²SCAN with spin–orbit coupling": 3.4}, {"member": "HfRhSi (Pnma)", "note": "In HSE06 the program warned of a possible lower state, with a gap or unpaired spins, though true metals can get that warning too. None was searched for. For a field along at least one axis, the Hall coefficient's sign depends on the scattering. In r²SCAN its bands' parts of the mean Hall coefficient for equal paths nearly cancel, so unequal scattering could change even its sign.", "r²SCAN": 0.724, "PBEsol": 0.814, "LAK": 0.69, "HSE06": 0.692, "r²SCAN with spin–orbit coupling": 0.746}, {"member": "TaRhSi (Pnma)", "note": "The mean Hall coefficient's sign depends on the scattering: r²SCAN's for equal paths is the opposite of that for equal times, and so may be wrong. In r²SCAN its bands' parts of the mean Hall coefficient for equal paths nearly cancel, so unequal scattering could change even its sign.", "r²SCAN": 6.33, "PBEsol": 6.16, "LAK": 6.59, "HSE06": 6.05, "r²SCAN with spin–orbit coupling": 6.9}], "agreement": {"margin": 0.05, "all methods": {"on_each_member's_sign": {"agree": 5, "disagree": 1}, "on_each_pair's_order": {"agree": 14, "disagree": 1}}, "PBEsol against r²SCAN": {"on_each_member's_sign": {"agree": 6, "disagree": 0}, "on_each_pair's_order": {"agree": 14, "disagree": 0, "too_close_to_tell": 1}, "mean_difference": 0.166, "mean_absolute_difference_as_percent_of_the_mean_size": 10.9, "mean_absolute_difference_in_changes_between_members_as_percent_of_their_mean_size": 9.4}, "LAK against r²SCAN": {"on_each_member's_sign": {"agree": 6, "disagree": 0}, "on_each_pair's_order": {"agree": 14, "disagree": 0, "too_close_to_tell": 1}, "mean_difference": -0.13, "mean_absolute_difference_as_percent_of_the_mean_size": 11.2, "mean_absolute_difference_in_changes_between_members_as_percent_of_their_mean_size": 13.9}, "HSE06 against r²SCAN": {"on_each_member's_sign": {"agree": 5, "disagree": 1}, "on_each_pair's_order": {"agree": 14, "disagree": 0, "too_close_to_tell": 1}, "mean_difference": -0.632, "mean_absolute_difference_as_percent_of_the_mean_size": 31.1, "mean_absolute_difference_in_changes_between_members_as_percent_of_their_mean_size": 28.1}, "r²SCAN with spin–orbit coupling against r²SCAN": {"on_each_member's_sign": {"agree": 6, "disagree": 0}, "on_each_pair's_order": {"agree": 14, "disagree": 0, "too_close_to_tell": 1}, "mean_difference": 0.104, "mean_absolute_difference_as_percent_of_the_mean_size": 7.0, "mean_absolute_difference_in_changes_between_members_as_percent_of_their_mean_size": 8.3}}}, {"quantity": "the mean weak-field Hall coefficient at 295 K, for equal relaxation times, in 1e-10 m³/C", "methods_and_checks": ["Plane-wave PAW DFT, on perfect crystals at zero pressure, some of which may really be disordered, or stable only at another pressure or temperature. The main method is r²SCAN. Every method takes the main one's 0 K lattice. The transport is semiclassical, and the scattering isn't calculated: all states are assumed to have equal times. The mean is a third of the Hall tensor's trace, and is negative for electrons. Our Hall coefficients missed their lab check, which was fixed beforehand for equal paths. In 15 nonmagnetic compounds at room temperature, two of them silicides and none an aluminide, the main method's differed from the measured ones by a median 59%, with one sign wrong, and 5 of 14 elements' signs were wrong too. For equal times the compounds' differed by 57%, with no sign wrong. With the phonons' own scattering they differed by 39%, with no sign wrong, in the 14 that gave a value. Most of the measurements are of films or were read off figures, and three doubtful ones were left out. Other studies of three of our worst misses, which we looked for only afterwards, differ from those used by up to tenfold and lie nearer to ours, so these figures may overstate our errors up to twofold."], "members": [{"member": "ScRhSi (Pnma)", "note": "The mean Hall coefficient's sign depends on the scattering: r²SCAN's for equal paths is the opposite of that for equal times, and so may be wrong. In r²SCAN its bands' parts of the mean Hall coefficient for equal paths nearly cancel, so unequal scattering could change even its sign.", "r²SCAN": 0.213, "PBEsol": -0.238, "LAK": 0.085, "HSE06": 0.998, "r²SCAN with spin–orbit coupling": 0.267}, {"member": "TiRhSi (Pnma)", "note": "In HSE06 the program warned of a possible lower state, with a gap or unpaired spins, though true metals can get that warning too. None was searched for. For a field along at least one axis, the Hall coefficient's sign depends on the scattering. In r²SCAN its bands' parts of the mean Hall coefficient for equal paths nearly cancel, so unequal scattering could change even its sign.", "r²SCAN": 1.48, "PBEsol": 1.72, "LAK": 1.34, "HSE06": 0.858, "r²SCAN with spin–orbit coupling": 1.21}, {"member": "YRhSi (Pnma)", "note": "In HSE06 the program warned of a possible lower state, with a gap or unpaired spins, though true metals can get that warning too. None was searched for. In r²SCAN its bands' parts of the mean Hall coefficient for equal paths nearly cancel, so unequal scattering could change even its sign.", "r²SCAN": 0.072, "PBEsol": -0.222, "LAK": 0.148, "HSE06": 0.547, "r²SCAN with spin–orbit coupling": 0.119}, {"member": "NbRhSi (Pnma)", "note": "The mean Hall coefficient's sign depends on the scattering: r²SCAN's for equal paths is the opposite of that for equal times, and so may be wrong. In r²SCAN its bands' parts of the mean Hall coefficient for equal paths nearly cancel, so unequal scattering could change even its sign.", "r²SCAN": -7.17, "PBEsol": -5.73, "LAK": -8.35, "HSE06": -11.6, "r²SCAN with spin–orbit coupling": -8.59}, {"member": "HfRhSi (Pnma)", "note": "In HSE06 the program warned of a possible lower state, with a gap or unpaired spins, though true metals can get that warning too. None was searched for. For a field along at least one axis, the Hall coefficient's sign depends on the scattering. In r²SCAN its bands' parts of the mean Hall coefficient for equal paths nearly cancel, so unequal scattering could change even its sign.", "r²SCAN": 1.41, "PBEsol": 1.55, "LAK": 1.26, "HSE06": 0.94, "r²SCAN with spin–orbit coupling": 0.965}, {"member": "TaRhSi (Pnma)", "note": "The mean Hall coefficient's sign depends on the scattering: r²SCAN's for equal paths is the opposite of that for equal times, and so may be wrong. In r²SCAN its bands' parts of the mean Hall coefficient for equal paths nearly cancel, so unequal scattering could change even its sign.", "r²SCAN": -9.47, "PBEsol": -6.94, "LAK": -11.6, "HSE06": -14.6, "r²SCAN with spin–orbit coupling": -11.5}], "agreement": {"margin": 0.05, "all methods": {"on_each_member's_sign": {"agree": 4, "disagree": 2}, "on_each_pair's_order": {"agree": 11, "disagree": 4}}, "PBEsol against r²SCAN": {"on_each_member's_sign": {"agree": 4, "disagree": 2}, "on_each_pair's_order": {"agree": 14, "disagree": 0, "too_close_to_tell": 1}, "mean_difference": 0.601, "mean_absolute_difference_as_percent_of_the_mean_size": 25.7, "mean_absolute_difference_in_changes_between_members_as_percent_of_their_mean_size": 25.1}, "LAK against r²SCAN": {"on_each_member's_sign": {"agree": 6, "disagree": 0}, "on_each_pair's_order": {"agree": 14, "disagree": 1}, "mean_difference": -0.609, "mean_absolute_difference_as_percent_of_the_mean_size": 19.2, "mean_absolute_difference_in_changes_between_members_as_percent_of_their_mean_size": 17.6}, "HSE06 against r²SCAN": {"on_each_member's_sign": {"agree": 6, "disagree": 0}, "on_each_pair's_order": {"agree": 12, "disagree": 3}, "mean_difference": -1.57, "mean_absolute_difference_as_percent_of_the_mean_size": 60.1, "mean_absolute_difference_in_changes_between_members_as_percent_of_their_mean_size": 55.1}, "r²SCAN with spin–orbit coupling against r²SCAN": {"on_each_member's_sign": {"agree": 6, "disagree": 0}, "on_each_pair's_order": {"agree": 15, "disagree": 0}, "mean_difference": -0.677, "mean_absolute_difference_as_percent_of_the_mean_size": 21.5, "mean_absolute_difference_in_changes_between_members_as_percent_of_their_mean_size": 18.6}}}, {"quantity": "the transverse magnetoresistance at 295 K, in 10 T and for a path of 10 nm, in %", "methods_and_checks": ["Plane-wave PAW DFT, on perfect crystals at zero pressure, some of which may really be disordered, or stable only at another pressure or temperature. The main method is r²SCAN. Every method takes the main one's 0 K lattice. The transport is semiclassical, and the scattering isn't calculated: all states are assumed to have equal paths. It's a mean over three axes at right angles, and has no lab check."], "members": [{"member": "ScRhSi (Pnma)", "r²SCAN": 0.47, "PBEsol": 0.51, "LAK": 0.5, "HSE06": 0.57, "r²SCAN with spin–orbit coupling": 0.77}, {"member": "TiRhSi (Pnma)", "note": "In HSE06 the program warned of a possible lower state, with a gap or unpaired spins, though true metals can get that warning too. None was searched for.", "r²SCAN": 1.3, "PBEsol": 1.3, "LAK": 1.3, "HSE06": 1.3, "r²SCAN with spin–orbit coupling": 1.8}, {"member": "YRhSi (Pnma)", "note": "In HSE06 the program warned of a possible lower state, with a gap or unpaired spins, though true metals can get that warning too. None was searched for.", "r²SCAN": 0.5, "PBEsol": 0.63, "LAK": 0.49, "HSE06": 0.43, "r²SCAN with spin–orbit coupling": 1.2}, {"member": "NbRhSi (Pnma)", "r²SCAN": 2.7, "PBEsol": 2.6, "LAK": 2.8, "HSE06": 2.7, "r²SCAN with spin–orbit coupling": 2.7}, {"member": "HfRhSi (Pnma)", "note": "In HSE06 the program warned of a possible lower state, with a gap or unpaired spins, though true metals can get that warning too. None was searched for. In LAK the program warned that the magnetoresistance hadn't converged for some directions of the field.", "r²SCAN": 1.1, "PBEsol": 1.2, "LAK": 1.1, "HSE06": 1.1, "r²SCAN with spin–orbit coupling": 1.4}, {"member": "TaRhSi (Pnma)", "r²SCAN": 2.7, "PBEsol": 2.6, "LAK": 2.6, "HSE06": 2.5, "r²SCAN with spin–orbit coupling": 2.7}], "agreement": {"margin": 0.01, "all methods": {"on_each_member's_sign": {"agree": 6, "disagree": 0}, "on_each_pair's_order": {"agree": 13, "disagree": 1, "too_close_to_tell": 1}}, "PBEsol against r²SCAN": {"on_each_member's_sign": {"agree": 6, "disagree": 0}, "on_each_pair's_order": {"agree": 14, "disagree": 0, "too_close_to_tell": 1}, "mean_difference": 0.0117, "mean_absolute_difference_as_percent_of_the_mean_size": 5.4, "mean_absolute_difference_in_changes_between_members_as_percent_of_their_mean_size": 10.0}, "LAK against r²SCAN": {"on_each_member's_sign": {"agree": 6, "disagree": 0}, "on_each_pair's_order": {"agree": 13, "disagree": 0, "too_close_to_tell": 2}, "mean_difference": 0.00333, "mean_absolute_difference_as_percent_of_the_mean_size": 2.7, "mean_absolute_difference_in_changes_between_members_as_percent_of_their_mean_size": 6.2}, "HSE06 against r²SCAN": {"on_each_member's_sign": {"agree": 6, "disagree": 0}, "on_each_pair's_order": {"agree": 13, "disagree": 1, "too_close_to_tell": 1}, "mean_difference": -0.0283, "mean_absolute_difference_as_percent_of_the_mean_size": 4.2, "mean_absolute_difference_in_changes_between_members_as_percent_of_their_mean_size": 9.5}, "r²SCAN with spin–orbit coupling against r²SCAN": {"on_each_member's_sign": {"agree": 6, "disagree": 0}, "on_each_pair's_order": {"agree": 14, "disagree": 0, "too_close_to_tell": 1}, "mean_difference": 0.3, "mean_absolute_difference_as_percent_of_the_mean_size": 20.5, "mean_absolute_difference_in_changes_between_members_as_percent_of_their_mean_size": 27.9}}}]}